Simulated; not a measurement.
{"property": "capture of carriers at a defect's level", "host": "α-Al₂O₃", "formula": "Al2O3", "space_group": "R-3c", "defect": "Si on a site of Al next to Zr on a site of Al", "symbol": "Si_Al–Zr_Al", "level": "(-2/-3)", "method": "Every value is calculated by DFT, and not measured, in our plane-wave PAW DFT code. Each is under its method's name: the screened hybrid HSE06; DD-r²SCAN, which is r²SCAN with a share of 1/ε∞ = 0.322 of unscreened exact exchange; the middle-range hybrid HISS; or plain r²SCAN, whose gap is too narrow. The cell has 190 sites, on r²SCAN's lattice, with one mean-value k-point and smooth cutoffs centred on 510 eV (HSE06 and HISS) and 540 eV (DD-r²SCAN and r²SCAN). Each charge's start came from a search of many sites, shapes and spins in r²SCAN and HSE06, on an earlier build. HSE06 relaxed those starts. To find two states that a downhill path joins, one charge's structure is then given the other charge and relaxed. Each method relaxed both states at those spins, and followed each along the line through the minima, with closed shells kept unpolarised. Lower electronic states were searched for at both minima's structures, and not at the other points. The points take a looser SCF tolerance than the default, which moved a test's energy by under 0.2 meV. Where the carrier leaves its orbital on the defect, the difference of the two curves is extended as a straight line. Levels have Kumagai and Oba's correction (Phys. Rev. B 89, 195205), and count from that method's own band edges. The ions beyond the cell are added, as a second vibration that a point charge displaces, to the relaxation energies, Huang–Rhys factors, light, barriers and cross-sections. Cross-sections follow Alkauskas, Yan and Van de Walle (Phys. Rev. B 90, 075202), on each method's anharmonic curves. All take HSE06's electron–phonon coupling with the bands within 26 meV of the edge, uncorrected for the cell's charge, and a point charge's Sommerfeld factor at HSE06's harmonic mean mass. That analysis is by our own code. There is no spin–orbit coupling, dispersion term, vibrational entropy or narrowing of the gap by vibrations.", "lab_check": {"result": "This kind missed most of the marks that were set before it was compared with measurements. Only its levels passed. The figures are HSE06's, mostly for Si, Ge and GaN, and no gate oxide or silicon nitride was checked.", "levels": "Passed in HSE06 and DD-r²SCAN, and missed in the other two. 55 of 57 were found, and missed by 0.13 eV on average (10% of the gap), and by up to 0.67. DD-r²SCAN's missed by 0.13, HISS's by 0.18 and r²SCAN's by 0.28. Differences within a host missed by 0.14 eV, which is 90% of their mean size, though those over 0.2 eV had the right sign in 93% of pairs. The only three in oxides (Ga₂O₃ and ZnO) were all about 0.4 eV too shallow (34 to 71% of their depth). HSE06's gaps of GaN and AlN are 8% too narrow, and the other hybrids' 5 to 16% too wide. Oxides' gaps may be further off.", "relaxation_energies": "Missed. 20 were too large by 0.17 eV on average (53% of the measured mean), as an offset and not a factor, and the other hybrids' were larger still. In GaN about 0.07 eV of that comes from how the measured ones are defined. Changes within a host were good to 28%, and those over 0.1 eV had the right sign in 96% of pairs. Ten phonon energies were 37% too low, largely as they leave out the ions beyond the cell.", "light": "Missed. All 16 energies were too low, by 0.45 eV on average (17%; DD-r²SCAN's missed by 12% and HISS's by 11%) and by up to 1.3 in ZnO, though changes over 0.2 eV within a host all had the right sign. Ten widths in GaN were within 11% on average, but their order was unreliable.", "cross_sections": "Missed badly. 30 of 44 got a value. The 16 that release under three times their relaxation energy were off by a median factor of 10, and by up to 10⁵. The other 14 were off by a median factor of about 6,000, and by up to 10¹⁰ or more, nearly all too low, as were all 7 at attractive centres.", "barriers": "Missed. The cross-sections' own had a value for only 11, which missed by 0.02 eV on average, or as much as their size. Of the 16 classical barriers on the curves, 8 were under 0.1 eV, and the rest were 0.12 to 2.3 eV. So a high barrier or a small cross-section here doesn't show that the real capture is slow."}, "known_error": "A random sample, of 69 levels of 25 defects, was repeated in HSE06 in a cell about twice as large, at one k-point. In gaps over 2 eV the levels moved by 0.3% of the gap on average, the relaxation energies by 1.5% of their mean and the barriers by 5% of theirs. In narrower gaps those were 1.3%, 7% and 27%, the last mostly in a few cases. Cross-sections typically moved under twofold, but at worst by over 10⁵ (in Ge). By the later, fuller set of those repeats, about one in nine distances between the minima, and one in seven Huang–Rhys factors, moved by 10% or more. Searching 26 crossings in all coordinates changed their barriers by about 20% of their mean, and lowered 5 by over 0.1 eV. In a small cell, VASP's HSE06 repeated 172 sums of the two relaxation energies to 0.3% of their mean in the wider gaps, and to 0.5% in the narrower. In one more it ended in another electronic state, and was 55% higher. A barrier that rests on an extended curve is rough. Searching 61 defects again, with three times the random moves, found a lower state at 7 of their 183 stable charges (4%).", "definitions": "Q is the mass-weighted distance along the straight line from the higher charge's minimum (x = 0) to the lower's (x = 1). A charge's relaxation energy is its energy at the other's structure above its own minimum. Its phonon energy is from the cell's curvature along Q about that minimum, and its Huang–Rhys factor counts the phonons in its relaxation. A barrier on the curves is the least classical energy at which the two states meet, with the carrier at its band's edge. Tunnelling or a crossing off the line can make a real activation energy far lower, and a repulsive centre's field adds to it. Marcus's is (released − λ)²/4λ, for the mean relaxation energy λ, where the two are within twofold. A capture is inverted if it releases more than the final charge's relaxation energy. Light's energies are vertical ones, between the level and that band's edge. They're given where they lie in the gap and both charges keep the carrier on the defect, and don't show that it glows. A width is at half height, for a Gaussian. It takes one vibration along the line for all those in the cell, and so is narrower than they would give wherever soft and stiff ones both take part. A cross-section is for direct capture by many phonons alone, into one final structure, and is the coefficient over √(3kT/m), with the density-of-states mass. It leaves out capture through excited or hydrogen-like states, other vibrations, Auger capture and light, so a real one can be far larger. The carrier is taken to be in its band, though many oxides trap holes by themselves. A host's atom between the sites, with an empty site beside it, has sometimes just swung aside by about 1 Å, with its bonds whole. A small v is a vacancy.", "notes_with_values_in_HSE06_unless_they_name_another_method": ["Some of these results are doubtful; see the notes after them."], "band_gap_eV": {"HSE06": 8.11, "DD-r²SCAN": 10.15, "HISS": 9.45, "r²SCAN": 7.15}, "level_above_valence_band_eV": {"HSE06": 8.16, "DD-r²SCAN": 9.21, "HISS": 8.81, "r²SCAN": 7.41}, "distance_between_the_minima_u½Å": {"HSE06": 1.64, "DD-r²SCAN": 1.52, "HISS": 1.43, "r²SCAN": 1.86}, "longest_move_of_an_atom_Å": {"HSE06": 0.16, "DD-r²SCAN": 0.14, "HISS": 0.12, "r²SCAN": 0.19}, "part_of_each_relaxation_energy_from_ions_beyond_the_cell_eV": 0.39, "states": [{"charge": -2, "net_spin_μB": 0, "structure_in_HSE06": "One Si lies 0.64 Å from a 6-fold site of Al, with 3 O at 1.93 Å and 1 Al at 2.37 Å. One Zr lies 0.57 Å from a 6-fold site of Al, with 6 O at 1.99 to 2.25 Å. Those two atoms are 2.71 Å apart. Of the host's other atoms, these have drawn apart: Al–O from 1.97 to 2.69 Å, Al–O from 1.97 to 2.69 Å and Al–O from 1.97 to 2.69 Å.", "relaxation_energy_eV": {"HSE06": 1.22, "DD-r²SCAN": 1.22, "HISS": 1.17, "r²SCAN": 1.35}, "phonon_energy_meV": {"HSE06": 51, "DD-r²SCAN": 55, "HISS": 57, "r²SCAN": 48}, "Huang_Rhys_factor": {"HSE06": 20.0, "DD-r²SCAN": 19.0, "HISS": 17.0, "r²SCAN": 23.0}}, {"charge": -3, "net_spin_μB": 1, "structure_in_HSE06": "One Si lies 0.57 Å from a 6-fold site of Al, with 3 O at 1.95 to 1.99 Å and 1 Al at 2.35 Å. One Zr lies 0.53 Å from a 6-fold site of Al, with 6 O at 2.05 to 2.29 Å. Those two atoms are 2.69 Å apart. Of the host's other atoms, these have drawn apart: Al–O from 1.97 to 2.77 Å, Al–O from 1.97 to 2.78 Å and Al–O from 1.97 to 2.77 Å.", "relaxation_is_a_rough_one_from_an_extended_curve_in": "r²SCAN", "relaxation_energy_eV": {"HSE06": 1.1, "DD-r²SCAN": 1.14, "HISS": 1.12, "r²SCAN": 1.14}, "phonon_energy_meV": {"HSE06": 48, "DD-r²SCAN": 52, "HISS": 55, "r²SCAN": 44}, "Huang_Rhys_factor": {"HSE06": 18.0, "DD-r²SCAN": 18.0, "HISS": 17.0, "r²SCAN": 20.0}}], "electron_capture": {"reaction": "Si_Al–Zr_Al(-2) + e⁻ → Si_Al–Zr_Al(-3)", "centre": "repulsive", "energy_released_eV": {"HSE06": -0.05, "DD-r²SCAN": 0.94, "HISS": 0.64, "r²SCAN": -0.26}, "barrier_on_the_curves_eV": {"DD-r²SCAN": 0.01, "HISS": 0.06}, "Marcus's_barrier_eV": {"HSE06": 0.31, "DD-r²SCAN": 0.01, "HISS": 0.06, "r²SCAN": 0.45}, "absorbed_light_that_frees_the_carrier_eV": {"HSE06": 1.17, "DD-r²SCAN": 2.15, "HISS": 1.81, "r²SCAN": 1.09}, "direct_multiphonon_cross_section_at_300_K_cm²": {"HSE06": 1.5e-24, "DD-r²SCAN": 1.2e-19, "HISS": 2.6e-20, "r²SCAN": "under 1e-24"}, "its_range_among_the_hybrids_in_decades": 4.9, "in_HSE06": {"coupling_eV_per_u½Å": 0.016, "coupling_taken_at": "Si_Al–Zr_Al(-3)", "Sommerfeld_factor_at_300_K": 0.00023, "coefficient_at_300_K_cm³_per_s": 2.8e-17, "cross_section_cm²": {"150 K": "under 1e-24", "450 K": 7.9e-23}}}, "hole_capture": {"reaction": "Si_Al–Zr_Al(-3) + h⁺ → Si_Al–Zr_Al(-2)", "centre": "attractive", "energy_released_eV": {"HSE06": 8.16, "DD-r²SCAN": 9.21, "HISS": 8.81, "r²SCAN": 7.41}, "barrier_rests_on_an_extended_curve_in": "r²SCAN", "barrier_on_the_curves_eV": {"HSE06": "over 2.5", "DD-r²SCAN": "over 2.5", "HISS": "over 2.5", "r²SCAN": "over 2.5"}, "Marcus's_barrier_eV": {"HSE06": "over 2.5", "DD-r²SCAN": "over 2.5", "HISS": "over 2.5", "r²SCAN": "over 2.5"}, "emitted_light_eV": {"HSE06": 6.94, "DD-r²SCAN": 8.0, "HISS": 7.64, "r²SCAN": 6.06}, "its_width_at_0_K_eV": {"HSE06": 0.69, "DD-r²SCAN": 0.7, "HISS": 0.69, "r²SCAN": 0.71}, "doubts_on_the_cross_section": "In HSE06 the capture releases over three times its relaxation energy, where one vibration gives far too little, and other routes usually take over. An attractive centre often captures much faster through its hydrogen-like states.", "direct_multiphonon_cross_section_at_300_K_cm²": {"HSE06": "under 1e-24", "DD-r²SCAN": "under 1e-24", "HISS": "under 1e-24", "r²SCAN": "under 1e-24"}, "in_HSE06": {"coupling_eV_per_u½Å": 0.012, "coupling_taken_at": "Si_Al–Zr_Al(-3)", "Sommerfeld_factor_at_300_K": 46.0}}, "agreement_between_methods": {"the_level_lies": {"outside the gap": "HSE06 and r²SCAN", "in the gap's upper half": "DD-r²SCAN and HISS"}, "the_lower_barrier_on_the_curves_is": {"the electron's": "HSE06, DD-r²SCAN, HISS and r²SCAN"}, "the_electron's_capture_is": {"not inverted": "HSE06, DD-r²SCAN, HISS and r²SCAN"}, "the_hole's_capture_is": {"inverted": "HSE06, DD-r²SCAN, HISS and r²SCAN"}, "range_of_λ_among_the_hybrids_as_percent_of_its_mean": 3}, "atoms_in_HSE06": {"orbital_that_takes_the_carrier": "By Löwdin's projections at x = 0.5 and one k-point, which can make like atoms differ, it has 79% on Zr1 (mostly d), and 0% on the half of the atoms that is furthest from the defect.", "bonds_and_near_distances_that_change_most_Å_from_-2_to_-3": ["Al3–O10 1.972 → 2.069", "O4–Zr1 1.987 → 2.074", "O6–Zr1 1.987 → 2.062", "O2–Si1 1.931 → 1.991", "O5–Zr1 1.987 → 2.046", "Al2–O11 1.889 → 1.944"], "columns": "atom | place at x = 0, in Å from the defect's middle | move to x = 1, in Å | moments at x = 0 and 1, in μB | Bader charges likewise", "nearest_atoms": ["Si1 | 0.00 0.00 1.36 | -0.04 0.01 -0.07 | 0.00 0.01 | 0.59 0.46", "Zr1 | 0.00 0.00 -1.36 | 0.00 0.06 -0.04 | 0.00 0.62 | 2.46 2.03", "O1 | -0.85 1.72 1.54 | -0.03 0.04 0.03 | 0.00 0.01 | -1.74 -1.75", "O2 | 1.92 -0.12 1.54 | 0.01 -0.01 0.01 | 0.00 0.00 | -1.74 -1.73", "O3 | -1.07 -1.60 1.54 | -0.01 -0.02 0.00 | 0.00 0.00 | -1.74 -1.74", "O4 | 0.95 -1.62 -0.70 | -0.02 -0.01 0.07 | 0.00 0.04 | -1.58 -1.63", "O5 | 0.93 1.63 -0.70 | 0.14 0.01 0.04 | 0.00 0.04 | -1.58 -1.64", "O6 | -1.88 -0.01 -0.70 | -0.08 -0.11 -0.07 | 0.00 0.06 | -1.58 -1.64", "O7 | -1.01 1.45 -2.75 | -0.02 0.03 -0.03 | 0.00 0.02 | -1.67 -1.69", "O8 | -0.75 -1.60 -2.75 | -0.02 -0.02 -0.01 | 0.00 0.01 | -1.67 -1.68", "O9 | 1.76 0.15 -2.75 | 0.04 0.02 -0.02 | 0.00 0.01 | -1.67 -1.68", "Al1 | 0.00 0.00 3.73 | -0.01 0.00 -0.08 | 0.00 0.00 | 2.48 2.47", "Al2 | -2.50 1.44 -1.50 | 0.05 -0.03 0.04 | 0.00 0.04 | 2.58 2.58", "Al3 | 0.01 2.82 0.24 | 0.00 -0.09 -0.04 | 0.00 0.04 | 2.59 2.59", "O10 | -0.72 4.11 1.55 | 0.00 0.01 0.01 | 0.00 0.00 | -1.73 -1.72", "O11 | -3.16 2.68 -2.77 | -0.01 0.00 0.01 | 0.00 0.00 | -1.73 -1.73"]}, "curves_in_HSE06": {"columns": "x | Q in u½Å | the cell's energy in eV above its own minimum, of Si_Al–Zr_Al(-2) | of Si_Al–Zr_Al(-3). Brackets mark a point that the curve leaves out, as one charge's electrons are changing their state there or before it, and a dash one that wasn't obtained.", "points": ["-1.73 | -2.83 | 2.604 | –", "-1.27 | -2.09 | 1.404 | –", "-0.84 | -1.38 | 0.604 | –", "-0.41 | -0.67 | 0.143 | (1.230)", "0.00 | 0.00 | 0.000 | 0.704", "0.25 | 0.41 | 0.052 | 0.403", "0.50 | 0.82 | 0.209 | 0.181", "0.75 | 1.23 | 0.467 | 0.046", "1.00 | 1.64 | 0.824 | 0.000", "1.44 | 2.36 | 1.684 | 0.142", "1.90 | 3.12 | 2.893 | 0.601", "2.37 | 3.89 | 4.431 | 1.399", "2.87 | 4.71 | 6.342 | 2.597"]}, "host_crystal": {"primitive_cell_Å": ["-4.7596 0.0000 0.0000", "2.3798 -4.1219 0.0000", "-2.3798 1.3740 4.3321"], "supercell_matrix": [[-2, -3, -1], [0, 2, -1], [3, 0, -1]], "nearest_image_Å": 12.7, "means_over_directions_in_r²SCAN": {"optical_permittivity": 3.1, "static_permittivity": 10.1, "mean_longitudinal_optical_phonon_meV": 108}, "masses_of_one_band_and_valley_in_HSE06": {"electron": {"density_of_states": 0.38, "harmonic_mean": 0.38}, "hole": {"density_of_states": 2.1, "harmonic_mean": 0.9}}}, "notes_on_the_results": {"notes_with_values_in_HSE06_unless_they_name_another_method": ["This Si_Al–Zr_Al(-3) lies 0.54 eV above the lowest that was found at that charge, and so is metastable. The level between the two charges' lowest states is at 7.63 eV from the valence band's edge.", "In HSE06 and r²SCAN the level lies outside the gap, so one of the two charges would give up its carrier to a band."]}, "run_times": ["HSE06 relaxation and search for lower electronic states in our DFT code, 4 runs (190 atoms): 19 to 44 s each on one H100.", "HSE06 in our DFT code: both charges' relaxations, the points of both curves, and the searches for lower electronic states (190 atoms): 182 s on one H100.", "HSE06 relaxation of the perfect supercell, and band edges in the primitive cell, in our DFT code (190 atoms): 22 s on one H200.", "HSE06 electron–phonon couplings with the band edges in our DFT code (190 atoms): 87 s on one H100.", "DD-r²SCAN in our DFT code: both charges' relaxations, the points of both curves, and the searches for lower electronic states (190 atoms): 259 s on one H100.", "DD-r²SCAN relaxation of the perfect supercell, and band edges in the primitive cell, in our DFT code (190 atoms): 14 s on one H200.", "HISS in our DFT code: both charges' relaxations, the points of both curves, and the searches for lower electronic states (190 atoms): 244 s on one H100.", "HISS relaxation of the perfect supercell, and band edges in the primitive cell, in our DFT code (190 atoms): 28 s on one H200.", "r²SCAN in our DFT code: both charges' relaxations, the points of both curves, and the searches for lower electronic states (190 atoms): 775 s on 32 vCPUs (Intel Xeon 6975P-C).", "r²SCAN relaxation of the perfect supercell, and band edges in the primitive cell, in our DFT code (190 atoms): 12 s on 32 vCPUs (AMD EPYC)."]}